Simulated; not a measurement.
{"formula": "Sr2CoReO6", "space_group": "P2_1/c", "property": "electric field gradients and quadrupole couplings", "method": {"name": "r²SCAN+U (U = 2.3 eV on Co)", "program": "dft", "known_error": "In our tests on 74 crystals, none a known magnet or with a U, 83 quadrupole couplings lay typically 10% from the measured ones, but small ones can be far off, and in four salts with nearly degenerate d orbitals Fe's Mössbauer splittings were mostly 1.6 to 3 times too large."}, "notes": ["The gradients are for atoms at rest. Vzz is the tensor's principal value of largest size. A coupling is the size of eQVzz/h, for the isotope's tabulated quadrupole moment Q (Stone, IAEA, INDC(NDS)-0833, 2021). A site's number counts its element's sites in the structure's order. The gradients are calculated with harder PAW data than usual, which can change the gradients at elements other than Re by about a tenth.", "Spin–orbit coupling is left out, which can move the gradients at and beside Re. In our tests it moved some heavy elements' by next to nothing, and Bi's in Bi₂Se₃ by over half.", "The gradients are those of the magnetic state, whose order, uneven filling of the orbitals or slight distortion can give a site a gradient or an asymmetry that the structure's symmetry forbids. Where it makes a site's atoms differ, the largest is given. An NQR line leaves out the hyperfine field of that order, which would split it.", "The remaining notes are on the crystal's structure and ground state.", "The ground state's two gaps alone don't show whether spin–orbit coupling has inverted the bands.", "The magnetic orders were compared without spin–orbit coupling, which is strong on Re, and can change which is lowest.", "r²SCAN+U can choose the wrong magnetic order, or give one to a crystal that really has none."], "caution": "Some of these results are doubtful; see the notes after them.", "values": {"sites": {"Sr": {"Vzz_1e21_V_per_m2": -3.23, "asymmetry": 0.81, "isotope": "87Sr", "quadrupole_coupling_size_MHz": 23.8, "highest_NQR_line_MHz": 3.75}, "Co": {"Vzz_1e21_V_per_m2": 9.73, "asymmetry": 0.56, "isotope": "59Co", "quadrupole_coupling_size_MHz": 98.8, "highest_NQR_line_MHz": 20.5}, "Re": {"Vzz_1e21_V_per_m2": 17.4, "asymmetry": 0.75, "Vzz_axis": "at 35° to its shortest bond (to O)", "isotope": "187Re", "quadrupole_coupling_size_MHz": 815, "highest_NQR_line_MHz": 225}, "O1": {"Vzz_1e21_V_per_m2": 4.24, "asymmetry": 0.55, "isotope": "17O", "quadrupole_coupling_size_MHz": 2.62, "highest_NQR_line_MHz": 0.747}, "O2": {"Vzz_1e21_V_per_m2": 2.71, "asymmetry": 0.43, "isotope": "17O", "quadrupole_coupling_size_MHz": 1.68, "highest_NQR_line_MHz": 0.488}, "O3": {"Vzz_1e21_V_per_m2": 4.47, "asymmetry": 0.48, "isotope": "17O", "quadrupole_coupling_size_MHz": 2.77, "highest_NQR_line_MHz": 0.797}}}, "structure": {"cell": {"a": 5.581, "b": 5.583, "c": 9.678, "beta": 124.88}, "sites": [["Sr", "4e", 0.2535, 0.0179, 0.7504], ["Co", "2a", 0, 0, 0], ["Re", "2d", 0.5, 0, 0.5], ["O", "4e", 0.2118, 0.0056, 0.2603], ["O", "4e", 0.2608, 0.7129, 0.0218], ["O", "4e", 0.3105, 0.2316, 0.0257]], "relaxed_in": "r²SCAN+U (U = 2.3 eV on Co)", "starting_structure": "a calculated one from the Materials Project"}, "ground_state": {"method": "r²SCAN+U", "program": "dft", "energy_above_hull_meV_per_atom": 0, "magnetic_order": "ferrimagnetic"}, "notes_on_the_results": {"notes": ["By Löwdin's projections, Re's d orbitals hold 4.66 electrons, and dxy + dx²−y² − (dxz + dyz)/2 − dz² is +0.33, with z along the axis of Vzz. These counts move charge from anions to cations, so they compare only between sites with like neighbours, and to about 0.03 electron. A positive imbalance makes Vzz more positive, but uneven p orbitals, which aren't counted, often outweigh it.", "Where the asymmetry is near 1, Vzz's sign and axis say little.", "The remaining notes are on the crystal's structure and ground state.", "The lowest calculated mixture of competing phases rests on the fitted energy of Co, with which that metal's compounds are usually off by 0.1 eV for each of its atoms, and seldom by over 0.3. Alloys and other metal-rich compounds of Co are left out in r²SCAN+U, and one of them might lower the mixture.", "The electrons with a U may settle in several states, and this is the lowest that a search found in this cell.", "The crystal has moments on Re, which has no U, and in our tests on such compounds so narrow a gap in r²SCAN+U was typically a seventh of HSE06's."]}, "run_times": {"this_property": ["r²SCAN+U single point with electric field gradients (20 atoms, 200 k-points, spin-polarised, 800 eV cutoff): 2.5 min on 16 vCPUs (AMD EPYC).", "r²SCAN+U single point (20 atoms, 200 k-points, spin-polarised): 67 s on 16 vCPUs (AMD EPYC).", "Together these used 59 vCPU-minutes."]}}